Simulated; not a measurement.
{"series": "Capture at the levels of Hf_Si–v_N in β-Si₃N₄", "what_changes": "the charge", "about": "These values are gathered from the members' own records, and the series may have further members that aren't given here. A pair of members is compared in the methods that have both. The methods disagree on it if two put it in opposite orders, each by more than any stated margin, and it's otherwise too close to tell if one is within that margin. Signs are counted likewise. A percentage is null where the mean size is within the margin. Agreement between methods doesn't show that they're right.", "quantities": [{"quantity": "the level above the valence band, in eV", "methods_and_checks": ["DFT, in supercells of 120 to 224 sites, with the screened hybrid HSE06, r²SCAN with 1/ε∞ of exact exchange (DD-r²SCAN), the middle-range hybrid HISS and plain r²SCAN. Each has its own band edges and its own curves, along the line between the two charges' minima. A small v is a vacancy. HSE06's levels passed their lab check, missing 55 measured ones, mostly in Si, Ge and GaN, by 0.13 eV on average (10% of the gap), while HISS's and r²SCAN's failed it. HSE06's differences within a host missed by 0.14 eV, nearly their own mean size, its only three in oxides were about 0.4 eV too shallow, and no gate oxide or silicon nitride was checked."], "members": [{"member": "(+3/+2)", "note": "It lies on site 1 of N's 2 kinds (3 Si at a mean 1.73 Å in the crystal). +2 is never the stable charge. Its own record has further notes. It's outside the gap in r²SCAN.", "HSE06": 0.48, "DD-r²SCAN": 0.82, "HISS": 0.78}, {"member": "(+2/+1)", "note": "It lies on site 1 of N's 2 kinds (3 Si at a mean 1.73 Å in the crystal). +2 is never the stable charge. Its own record has further notes. It's outside the gap in r²SCAN.", "DD-r²SCAN": 0.76, "HISS": 0.68, "r²SCAN": -0.44}, {"member": "(+1/0)", "note": "It lies on site 1 of N's 2 kinds (3 Si at a mean 1.73 Å in the crystal).", "HSE06": 2.15, "DD-r²SCAN": 2.62, "HISS": 2.6, "r²SCAN": 1.53}, {"member": "(0/-1)", "note": "It lies on site 1 of N's 2 kinds (3 Si at a mean 1.73 Å in the crystal).", "HSE06": 2.92, "DD-r²SCAN": 3.53, "HISS": 3.43, "r²SCAN": 2.39}, {"member": "(-2/-3)", "note": "It lies on site 2 of N's 2 kinds (3 Si at a mean 1.74 Å in the crystal).", "HSE06": 5.47, "DD-r²SCAN": 6.19, "HISS": 6.24, "r²SCAN": 4.82}]}, {"quantity": "the mean of the two charges' relaxation energies, in eV", "methods_and_checks": ["DFT, in supercells of 120 to 224 sites, with the screened hybrid HSE06, r²SCAN with 1/ε∞ of exact exchange (DD-r²SCAN), the middle-range hybrid HISS and plain r²SCAN. Each has its own band edges and its own curves, along the line between the two charges' minima. A small v is a vacancy. These missed their lab check: 20 in HSE06, mostly in GaN, were too large by 0.17 eV on average (53% of their mean), as an offset and not a factor, though changes within a host were good to 28%."], "members": [{"member": "(+3/+2)", "note": "It lies on site 1 of N's 2 kinds (3 Si at a mean 1.73 Å in the crystal). +2 is never the stable charge. Its own record has further notes. r²SCAN's rests on an extended curve.", "HSE06": 1.72, "DD-r²SCAN": 1.65, "HISS": 1.67}, {"member": "(+2/+1)", "note": "It lies on site 1 of N's 2 kinds (3 Si at a mean 1.73 Å in the crystal). +2 is never the stable charge. Its own record has further notes. HSE06's, DD-r²SCAN's and r²SCAN's rest on an extended curve.", "HSE06": 1.45, "DD-r²SCAN": 1.55, "HISS": 1.59, "r²SCAN": 1.38}, {"member": "(+1/0)", "note": "It lies on site 1 of N's 2 kinds (3 Si at a mean 1.73 Å in the crystal).", "HSE06": 0.85, "DD-r²SCAN": 0.9, "HISS": 0.94, "r²SCAN": 0.8}, {"member": "(0/-1)", "note": "It lies on site 1 of N's 2 kinds (3 Si at a mean 1.73 Å in the crystal).", "HSE06": 0.75, "DD-r²SCAN": 0.8, "HISS": 0.82, "r²SCAN": 0.73}, {"member": "(-2/-3)", "note": "It lies on site 2 of N's 2 kinds (3 Si at a mean 1.74 Å in the crystal).", "DD-r²SCAN": 0.94, "HISS": 0.98, "r²SCAN": 0.87}]}, {"quantity": "the classical barrier to capturing an electron, in eV, where the level is in the gap and the curves give one under 2.5", "methods_and_checks": ["DFT, in supercells of 120 to 224 sites, with the screened hybrid HSE06, r²SCAN with 1/ε∞ of exact exchange (DD-r²SCAN), the middle-range hybrid HISS and plain r²SCAN. Each has its own band edges and its own curves, along the line between the two charges' minima. A small v is a vacancy. These missed their lab check: half of 16 in HSE06 were 0.12 to 2.3 eV where the measured activation energy is under 0.09, so a high one doesn't show that the real capture is slow."], "members": [{"member": "(+3/+2)", "note": "It lies on site 1 of N's 2 kinds (3 Si at a mean 1.73 Å in the crystal). +2 is never the stable charge. Its own record has further notes. HSE06's is over 2.5."}, {"member": "(+2/+1)", "note": "It lies on site 1 of N's 2 kinds (3 Si at a mean 1.73 Å in the crystal). +2 is never the stable charge. Its own record has further notes. HSE06's is not found, as the level stops moving."}, {"member": "(+1/0)", "note": "It lies on site 1 of N's 2 kinds (3 Si at a mean 1.73 Å in the crystal). HSE06's is over 2.5. r²SCAN's rests on an extended curve."}, {"member": "(0/-1)", "note": "It lies on site 1 of N's 2 kinds (3 Si at a mean 1.73 Å in the crystal)."}, {"member": "(-2/-3)", "note": "It lies on site 2 of N's 2 kinds (3 Si at a mean 1.74 Å in the crystal).", "HSE06": 0.09, "DD-r²SCAN": 0.0, "HISS": 0.05}]}, {"quantity": "the classical barrier to capturing a hole, in eV, where the level is in the gap and the curves give one under 2.5", "methods_and_checks": ["DFT, in supercells of 120 to 224 sites, with the screened hybrid HSE06, r²SCAN with 1/ε∞ of exact exchange (DD-r²SCAN), the middle-range hybrid HISS and plain r²SCAN. Each has its own band edges and its own curves, along the line between the two charges' minima. A small v is a vacancy. These missed their lab check: half of 16 in HSE06 were 0.12 to 2.3 eV where the measured activation energy is under 0.09, so a high one doesn't show that the real capture is slow."], "members": [{"member": "(+3/+2)", "note": "It lies on site 1 of N's 2 kinds (3 Si at a mean 1.73 Å in the crystal). +2 is never the stable charge. Its own record has further notes."}, {"member": "(+2/+1)", "note": "It lies on site 1 of N's 2 kinds (3 Si at a mean 1.73 Å in the crystal). +2 is never the stable charge. Its own record has further notes."}, {"member": "(+1/0)", "note": "It lies on site 1 of N's 2 kinds (3 Si at a mean 1.73 Å in the crystal)."}, {"member": "(0/-1)", "note": "It lies on site 1 of N's 2 kinds (3 Si at a mean 1.73 Å in the crystal)."}, {"member": "(-2/-3)", "note": "It lies on site 2 of N's 2 kinds (3 Si at a mean 1.74 Å in the crystal). HSE06's is over 2.5."}]}]}